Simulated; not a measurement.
{"film": "amorphous In–Zn oxide (In:Zn = 1:2)", "defect": "two H in an oxygen vacancy", "method": "Plane-wave PAW DFT in VASP 6.6.1, with the potentials In_d, Ga_d_GW, Zn, O and H, at 450 eV, in a periodic amorphous cell of about 72 metal atoms, made self-consistent at the one k-point (¼, ¼, ¼). Each run begins with a rough one in PBEsol, which in a charged cell gives a BRMIX warning, as it starts from neutral atoms. Every run is a single point at a structure that r²SCAN relaxed in our DFT code, in a cell that a learned potential had quenched. A defect's structure is a minimum from a search about one site. It needn't be the lowest there, nor its charge the stable one. The cell has one defect for about 100 O, and a uniform background cancels any charge. Its O are matched to the perfect film's by the least movement, which also names any vacant site, and a distance from the defect is from the nearest of that site and its H. r²SCAN and LAK are meta-GGAs, and HSE06 is a screened hybrid. A quadrupole coupling, as NMR sees it, is C_Q = eQV_zz/h, where V_zz is the largest principal value in size of the electric field gradient at the nucleus, with the atoms at rest and no spin. η is that tensor's asymmetry, from 0 to 1, and near 1 the sign of C_Q means little. Q is 2.85783 for ²H, −25.58 for ¹⁷O, 772 for ¹¹⁵In, 107 for ⁷¹Ga and 122 for ⁶⁷Zn, in mb (Pyykkö, Mol. Phys. 116, 1328, 2018), the last good to 8%. The cores are frozen, so their polarisation is left out. The atoms described are any H, any hydroxyl's O, the nearest metal to any H on metal and, where electrons are trapped, the nearby metal or pair of metals whose spheres gain most s electrons in r²SCAN. Beside an H, those must also match the metals that hold the electrons in our DFT code. If that leaves no O or no metal, the most changed one is added, which is that within 4 Å whose 1s level the defect moves most, up or down. In, Ga and Zn count as bonded to O within 2.65, 2.35 and 2.5 Å, and to H within 2.45, 2.2 and 2.25, and H to O within 1.3.", "film's_making": "The film is modelled by 7 cubic, periodic and stoichiometric cells of 156 atoms, with no surface and no hydrogen of their own. A learned potential cooled each from a melt, at 10 K/ps from 1,900 to 700 K, at no pressure. 1 more of this film's cells was dropped for beginning to crystallise. r²SCAN relaxed the cells to zero pressure, though a cube keeps a shear stress of about 1 GPa, and aged them: it put a vacancy (neutral, and +2) or a proton at each O, or a hydride beside each metal atom, relaxed, undid that and relaxed again, and kept any form that was over 0.04 eV lower with no O–O or metal–metal bond. A wider search can still find lower ones. A sputtered or ALD film isn't made so, and its structure may differ.", "known_errors": "Against PySCF's r²SCAN with all electrons in 11 small molecules, the gradients at In, Ga and Zn were on average 10 to 12% too small with the usual potentials, and 2 to 4% with semicore ones, which free the next s and p shells. With either they were about 4% too small at O, and 3% too large at H. In four cells of amorphous InGaZnO₄, semicore potentials raised In's by 10%, Ga's by 9% and Zn's by 4%. No value here is corrected for that. In five defects' cells with the usual potentials, a cutoff of 600 eV or four k-points moved an element's in r²SCAN by under 1% on average. No larger cell was tried, and no second code has repeated a film.", "lab_check": "Against seven measured couplings of Zn, Ga and O in crystalline oxides and hydroxides, r²SCAN's median miss was 20%, which misses our bar of 15%, LAK's 20% and HSE06's 18%. r²SCAN's were 20 to 26% too small at three Ga, 43% at the one Zn, and up to 17% too large at three O. With semicore potentials, which we tried afterwards, its median miss was 18%. We found none at In or H, or in a film.", "series": "Quadrupole couplings: pairs of H in oxygen vacancies in amorphous In–Zn oxide (In:Zn = 1:2)", "cell": {"name": "cell 2, site 96", "atoms_with_no_defect": "In24 Zn48 O84", "side_Å": 12.53, "film's_density_g/cm³": 6.17}, "charge": "+2", "hydrogen_is": "one H on metal and a hydroxyl", "metals_about_the_vacant_site_in_the_perfect_film": "In2Zn2", "atoms_within_4_Å_of_the_defect_or_described_below,_by_their_numbers_in_this_cell,_xyz_in_Å": "the vacant site: 0.51 0.62 -0.34; H 155: 0.00 0.00 0.00; H 156: 1.97 -0.83 -2.43; O 104: 1.15 -1.33 -2.69; O 97: 3.35 0.00 -2.13; Zn 41: -0.86 0.96 1.10; In 18: -0.61 -0.54 -1.68; O 85: 0.64 2.29 1.41; Zn 33: 0.63 -1.27 1.99; Zn 49: 1.89 -2.96 -3.68; Zn 53: 2.76 1.48 -3.26; In 3: 1.21 3.17 -0.35; O 134: 2.36 -0.19 1.46; O 140: -0.25 1.18 -2.90; In 6: 0.28 -0.30 -4.62; O 131: 2.08 0.69 -4.85; Zn 42: 3.49 0.44 -0.29; O 139: -1.42 -1.86 1.74; O 152: -2.38 1.76 0.11; O 118: -1.29 -2.46 -1.10; O 124: -1.36 0.68 2.85; O 117: 1.51 -2.04 -5.41; Zn 56: 2.10 -3.45 -0.45; In 14: 5.21 -0.35 -2.99; O 109: 1.10 -2.96 1.10; O 125: 3.36 2.31 0.24; O 122: 1.95 2.98 -2.28; O 149: 1.51 -4.17 -2.13; O 74: -0.82 3.68 -1.13; O 92: -2.66 0.02 -2.28; In 15: -2.16 2.15 -2.08; Zn 60: 3.09 -0.92 -5.81; O 141: 3.72 -3.71 -3.64; In 10: 2.63 1.84 2.29; O 133: 3.99 -3.28 -0.30; O 116: 4.89 -1.03 -4.94; Zn 59: -1.86 3.59 0.70; Zn 43: -3.36 -1.38 1.54; Zn 46: -3.15 -1.82 -1.57; Zn 50: -0.46 -3.95 -2.05; In 12: -1.16 -3.73 0.81", "nuclei": [{"nucleus": "²H of atom 155", "is": "an H on metal", "neighbours_(and_how_many_O_each_metal_has)": "Zn at 1.69 Å (3 O), In at 1.87 Å (4 O); nearest O at 2.77 and 2.78 Å", "C_Q_MHz": {"r²SCAN": 0.058, "LAK": 0.06, "HSE06": 0.06}, "η": {"r²SCAN": 0.37, "LAK": 0.36, "HSE06": 0.37}}, {"nucleus": "²H of atom 156", "is": "a hydroxyl's H", "neighbours_(and_how_many_O_each_metal_has)": "nearest O at 1.004 and 1.64 Å; its O has Zn at 2.04 Å (4 O), In at 2.17 Å (4 O), In at 2.35 Å (6 O)", "C_Q_MHz": {"r²SCAN": 0.187, "LAK": 0.185, "HSE06": 0.187}, "η": {"r²SCAN": 0.06, "LAK": 0.05, "HSE06": 0.06}}, {"nucleus": "¹⁷O of atom 104", "is": "a hydroxyl's O", "neighbours_(and_how_many_O_each_metal_has)": "Zn at 2.04 Å (4 O), In at 2.17 Å (4 O), In at 2.35 Å (6 O); H at 1.004 Å", "from_the_defect_Å": 1.0, "in_the_perfect_film": "Zn at 1.92 Å (4 O), In at 2.08 Å (5 O), Zn at 2.14 Å (4 O), In at 2.20 Å (6 O)", "moved_from_there_Å": 0.55, "in_the_perfect_film_in_r²SCAN": {"C_Q_MHz": -3.9, "η": 0.87}, "C_Q_MHz": {"r²SCAN": -4.32, "LAK": -4.56, "HSE06": 4.37}, "η": {"r²SCAN": 0.99, "LAK": 0.88, "HSE06": 1.0}}, {"nucleus": "⁶⁷Zn of atom 41", "is": "the nearest metal to an H on metal", "neighbours": "O at 1.85, 1.98 and 2.03 Å; H at 1.69 Å; nearest metal Zn at 2.83 Å", "from_the_defect_Å": 1.69, "in_the_perfect_film": "O at 1.85, 1.96, 2.05 and 2.05 Å; nearest metal Zn at 2.83 Å", "moved_from_there_Å": 0.15, "in_the_perfect_film_in_r²SCAN": {"C_Q_MHz": -28.9, "η": 0.79}, "C_Q_MHz": {"r²SCAN": -20.7, "LAK": -21.0, "HSE06": -21.8}, "η": {"r²SCAN": 0.77, "LAK": 0.78, "HSE06": 0.74}}], "other_atoms_within_4_Å": {"columns": "the atom (and its neighbours), its distance from the defect in Å, C_Q in MHz in the perfect film in r²SCAN, the same here in r²SCAN, LAK and HSE06, and η here in r²SCAN", "rows": ["O 97 (InZn2) 1.64 4.78 2.75 -2.61 2.91 0.98", "In 18 (4 O and 1 H, was 5 O) 1.87 -113 -179 -176 -194 0.43", "O 85 (In3Zn) 2.43 2.23 2.85 2.69 2.96 0.62", "Zn 33 (4 O) 2.44 26.0 20.7 21.3 21.0 0.67", "Zn 49 (4 O) 2.47 40.6 33.9 34.5 34.2 0.36", "Zn 53 (4 O) 2.57 17.9 13.9 14.1 14.2 0.72", "In 3 (5 O, was 6 O) 2.65 -219 -250 -248 -264 0.79", "O 134 (In2Zn2) 2.71 -2.20 1.96 1.71 2.15 0.73", "O 140 (In4) 2.73 4.49 4.37 4.09 4.67 0.28", "In 6 (6 O) 2.81 255 -285 -285 -300 0.51", "O 131 (In2Zn2) 2.86 2.27 2.08 1.95 2.18 0.05", "Zn 42 (4 O) 2.91 -20.8 25.9 26.2 26.3 0.74", "O 139 (In2Zn2) 2.92 1.03 0.97 -0.89 0.97 0.80", "O 152 (InZn3) 2.96 -2.28 -2.15 -2.07 -2.19 0.51", "O 118 (In2Zn2) 2.99 -3.08 -3.61 -3.41 -3.84 0.88", "O 124 (Zn3) 3.24 4.59 4.60 4.40 4.76 0.35", "O 117 (InZn3) 3.25 -2.37 2.19 2.15 -2.15 0.99", "Zn 56 (3 O) 3.29 53.0 53.1 54.2 53.7 0.07", "In 14 (4 O) 3.33 216 -143 -142 -154 0.79", "O 109 (InZn3) 3.34 -2.99 -2.75 -2.67 -2.78 0.49", "O 125 (In2Zn2) 3.36 -3.01 2.44 2.40 2.43 0.85", "O 122 (In2Zn2) 3.37 1.96 2.44 2.23 2.64 0.35", "O 149 (Zn4) 3.39 3.24 2.88 2.87 2.92 0.79", "O 74 (In3Zn2) 3.43 -1.40 -1.60 -1.60 -1.60 0.51", "O 92 (In2Zn2) 3.50 6.34 6.29 6.00 6.53 0.48", "In 15 (6 O) 3.54 106 110 109 116 0.31", "Zn 60 (4 O) 3.57 23.5 22.5 23.0 23.2 0.78", "O 141 (InZn3) 3.59 2.14 1.96 1.93 2.02 0.77", "In 10 (6 O) 3.59 143 117 116 124 0.74", "O 133 (InZn2, was In2Zn2) 3.82 2.02 2.45 2.24 2.60 0.18", "O 116 (InZn3) 3.85 3.10 3.13 2.95 3.24 0.46", "Zn 59 (4 O) 3.94 33.4 34.7 35.3 35.1 0.35", "Zn 43 (4 O) 3.94 28.8 28.1 28.6 28.5 0.69", "Zn 46 (4 O) 3.96 17.9 20.3 20.7 20.7 0.85", "Zn 50 (4 O) 3.98 26.5 25.5 25.9 25.7 0.34", "In 12 (6 O) 3.99 -165 -170 -169 -179 0.71"]}, "run_times": ["r²SCAN ground state, with core levels and field gradients, in VASP, 2 runs (156 to 157 atoms): 508 to 899 s each on 16 vCPUs (AMD EPYC, Intel Xeon).", "LAK ground state, with core levels and field gradients, in VASP (157 atoms): 756 s on 16 vCPUs (AMD EPYC).", "HSE06 ground state, with core levels and field gradients, in VASP (157 atoms): 1,556 s on 16 vCPUs (AMD EPYC)."]}